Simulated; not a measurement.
{"formula": "BeZnGe2As4", "space_group": "I-42m", "property": "point defect", "of": {"defect": "Ni on Zn's site"}, "method": {"name": "HSE06 supercell at one k-point, with the atoms held where r²SCAN left them after a search in PBEsol, and corrected for its size", "program": "VASP 6.6.1, with our DFT code for the band gap and the permittivities, and pydefect 0.10.1 for the correction", "known_error": "Twelve levels of V to Ni in five semiconductors, none an oxide or halide, lay 0.2 eV too near the valence band on average and up to 0.75; those tests had no host whose gap r²SCAN closes."}, "notes": ["Charges from +2 to −2 were calculated, in a supercell of 48 atoms whose images lie 10.3 Å apart. There, at one mean-value k-point, away from Γ, VASP relaxed 23 defect structures with PBEsol, and then, with r²SCAN, the best at each charge that the defect held. A relaxation stops, often at its first step in the second functional, once it is predicted to gain under 4 meV more in the first or 8 meV in the second, and that gain is counted. One that runs out of steps may have up to 50 meV left. The size correction (after Kumagai and Oba) uses a static permittivity of 12.9 to 13.2 by axis, from our DFT code's perturbation theory with r²SCAN. That functional gives this crystal a direct gap of only 0.35 eV, so the permittivity is a rough one, from a coarse k-mesh that avoids the points of high symmetry.", "Where Ni has a partly filled d or f shell, its levels are less sure, since its structures and spins come from semilocal functionals, and a hybrid too can misplace such a shell.", "An electron that might trap itself beside it wasn't sought. Only the nearest neighbours are listed, so longer bonds may be left out."], "caution": "The crystal's structure or ground state is in some doubt; see the notes after the results.", "values": {"host_band_gap_eV": 0.46, "stable_charges": [0], "transition_levels": []}, "structure": {"cell": {"a": 5.536, "c": 10.987}, "sites": [["Be", "2a", 0, 0, 0], ["Zn", "2b", 0, 0, 0.5], ["Ge", "4d", 0, 0.5, 0.25], ["As", "8i", 0.2367, 0.2367, 0.1157]], "relaxed_in": "r²SCAN", "starting_structure": "a calculated one from the Alexandria database"}, "ground_state": {"method": "r²SCAN", "program": "our DFT code", "energy_above_hull_meV_per_atom": 15, "magnetic_order": "none"}, "notes_on_the_results": {"notes": ["VASP then ran HSE06 on three of the defect's structures and on the perfect cell, with the atoms held. Those are the states that were stable in r²SCAN or might become so, with any other spin that lay lowest in PBEsol but that neither of the two could hold, and the hybrid hasn't tested any other charge. The valence-band top is the perfect cell's highest level, moved by r²SCAN's step from its k-point to the true top, and the gap of 0.5 eV is HSE06's by our DFT code.", "The defect is neutral at every Fermi level, with no level found in the gap. No positive state was found to be stable in the gap (though the crossing (+1/0) lies only 0.10 eV inside the valence band). No negative state was found to be stable in the gap (though the crossing (0/−1) lies only 0.26 eV inside the conduction band).", "Counting from the valence-band top, the study from r²SCAN's energies, in the same gap, has no level in the gap.", "At a charge of 0, with two unpaired electrons and 76% of the atoms' spin on one Ni, it has 4 As at 2.32 Å, where Zn had 4 As at 2.42 Å.", "The remaining notes are on the crystal's structure and ground state.", "In r²SCAN, a gap as narrow as this crystal's is often half the real one, or less."]}, "run_times": {"this_property": ["Our DFT code, r²SCAN single point, 2 runs (8 atoms): 6 s (75 k-points) and 9 s (245 k-points) on 4 vCPUs (AMD EPYC).", "Our DFT code, r²SCAN single point with band energies, 4 runs (8 atoms, 147 k-points): from 8 s (bands at 7 k-points) to 17 s (bands at 90 k-points) on 4 vCPUs (AMD EPYC), summing to 41 s.", "Our DFT code, HSE06 single point with band energies, 2 runs (8 atoms, 5×5×5 k-mesh, bands at 3 k-points): 78 to 80 s each on 16 vCPUs (AMD EPYC).", "Our DFT code, r²SCAN DFPT permittivity and Born charges with their ground state (8 atoms, 75 k-points): 11 min on 4 vCPUs (AMD EPYC).", "Our DFT code, r²SCAN DFPT Γ-point phonons with their ground state (8 atoms, 75 k-points): 7.8 min on 16 vCPUs (AMD EPYC).", "pydefect, finite-size charge corrections, 27 runs: 2 to 3 s each on 4 vCPUs (AMD EPYC), summing to 78 s.", "Its runs, timed or not, include those on the perfect crystal, and the semilocal search for the defect's structures."]}}